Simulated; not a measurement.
{"formula": "YAgAu2Al2", "space_group": "P-3m1", "property": "Mössbauer parameters", "of": {"nucleus": "197Au"}, "method": {"name": "r²SCAN", "program": "dft", "known_error": "Those of linear gold(I) were 11 to 38% too small, and those of square-planar gold(III) up to 1.9 mm/s off, most of all where the measured one is near zero."}, "notes": ["Spin–orbit coupling is left out, which can move the gradients at and beside Au. In our tests it moved some heavy elements' by next to nothing, and Bi's in Bi₂Se₃ by over half.", "The line was fitted to shifts from −1.47 to +2.45 mm/s, so one outside that range may be further off."], "structure": {"cell": {"a": 4.398, "c": 6.813}, "sites": [["Y", "1a", 0, 0, 0], ["Ag", "1b", 0, 0, 0.5], ["Au", "2d", "1/3", "2/3", 0.266], ["Al", "2d", "1/3", "2/3", 0.6764]], "relaxed_in": "r²SCAN", "starting_structure": "a calculated one from the Alexandria database"}, "values": {"sites": {"Au": {"isomer_shift_mm_per_s": null, "quadrupole_splitting_mm_per_s": 1.15, "Vzz_1e21_V_per_m2": 10.8, "asymmetry": 0, "Vzz_axis": "along c (towards a neighbouring Al)"}}}, "ground_state": {"method": "r²SCAN", "program": "dft", "energy_above_hull_meV_per_atom": 45, "magnetic_order": "none"}, "notes_on_the_results": {"notes": ["The parameters are for atoms at rest. Velocities are for the γ ray of 77.3 keV. The splitting has the sign of eQVzz, for the ground level's tabulated quadrupole moment Q of +547 mb (Stone, IAEA, INDC(NDS)-0833, 2021).", "At Au the isomer shift comes out as +5.64 mm/s.", "By Löwdin's projections in the DFT code, Au's d orbitals hold 9.58 electrons, and dxy + dx²−y² − (dxz + dyz)/2 − dz² is −0.04, with z along the axis of Vzz. These counts move charge from anions to cations, so they compare only between sites with like neighbours, and to about 0.03 electron. A positive imbalance makes Vzz more positive, but uneven p orbitals, which aren't counted, often outweigh it.", "The isomer shift is against a source in Pt, from the density at the nucleus by a straight line that is fitted to the measured shifts of 12 sites. It misses those by nearly a fifth of their range, so the shift isn't given as a value."]}, "run_times": {"this_property": ["r²SCAN single point with electric field gradients (6 atoms, 3,600 k-points): 83 s on 4 vCPUs (Intel Xeon).", "r²SCAN single point with electric field gradients on a coarser k-mesh as a check (6 atoms, 2,250 k-points): 33 s on 4 vCPUs (Intel Xeon).", "r²SCAN single point (6 atoms, 972 k-points): 22 s on 4 vCPUs (AMD EPYC).", "Together these used 9.2 vCPU-minutes."]}}